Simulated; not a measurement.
{"formula": "BaAgF6", "space_group": "P-1", "property": "magnetic ground state among collinear orders", "method": {"name": "r²SCAN", "program": "dft", "known_error": "On insulators without a U in our tests, it told rightly whether a magnet has a net moment or is an antiferromagnet in 124 of 135, missed measured ordered moments by 0.4 μB on average, and gave an order to 9 of 22 that really have none. Its competing phases and elements may have used one too. Put on one zero, their energies agreed within 0.13 meV per atom in nine of ten, but about one magnetic run in fifty ended in another state."}, "notes": ["The moments are spins alone, and a site's is that within a sphere whose radius is about 0.4 of its atom's shortest bond.", "A label such as F1 counts that element's sites, in the structure's order."], "caution": "Some of these results are doubtful; see the notes after them.", "values": {"magnetic_order": "antiferromagnetic", "kind_of_order_is_decided_in_this_method": true, "net_moment_μB_per_formula_unit": 0.0, "site_moments_μB": {"Ag": [0.38, -0.38], "F1": [0.22, -0.22], "F2": [0.03, -0.03], "F3": [0.03, -0.03]}, "list_of_orders": [{"order": "the ground state's order (spins opposed in none of the Ag–Ag pairs at 4.71 Å, all at 4.98 Å and none at 5.07 Å)", "energy_meV_per_magnetic_atom": -3.8}, {"order": "spins opposed in none of the Ag–Ag pairs at 4.71 Å, none at 4.98 Å and all at 5.07 Å", "energy_meV_per_magnetic_atom": -3.8}, {"order": "spins opposed in all of the Ag–Ag pairs at 4.71 Å, all at 4.98 Å and none at 5.07 Å", "energy_meV_per_magnetic_atom": -3.7}, {"order": "spins opposed in all of the Ag–Ag pairs at 4.71 Å, none at 4.98 Å and all at 5.07 Å", "energy_meV_per_magnetic_atom": -3.4}, {"order": "parallel spins", "energy_meV_per_magnetic_atom": 0}]}, "structure": {"cell": {"a": 4.714, "b": 4.982, "c": 5.074, "alpha": 96.58, "beta": 98.62, "gamma": 98.28}, "sites": [["Ag", "1a", 0, 0, 0], ["Ba", "1h", 0.5, 0.5, 0.5], ["F", "2i", 0.067, 0.7573, 0.6559], ["F", "2i", 0.2308, 0.3328, 0.9407], ["F", "2i", 0.3413, 0.9388, 0.2304]], "relaxed_in": "r²SCAN", "starting_structure": "a calculated one from the Open Quantum Materials Database"}, "ground_state": {"method": "r²SCAN", "program": "dft", "energy_above_hull_meV_per_atom": 0}, "notes_on_the_results": {"notes": ["By their coarse meshes of k-points, the list's energies can be several meV off.", "Spins are parallel out to 4.71 Å, and opposed in all of the Ag–Ag pairs at 4.98 Å and in none at 5.07 Å. The spins form alternating (010) layers, 4.9 Å apart.", "This is the lowest state found from nine collinear starts. The list's distances and energies, per Ag, are from rougher runs with fewer k-points, on the structure relaxed from parallel spins. With the full k-points, and relaxed only where that promised a gain, this state lies 3.8 meV per Ag below parallel spins. Relaxing this order promised next to no gain, so its structure is the one to which the parallel start relaxed. The list leaves out further states, from −0.4 up.", "Without a U, the gap in r²SCAN of a compound with moments on an open d shell can be several times too narrow."]}}